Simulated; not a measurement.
{"formula": "Mn3Pd2Au4", "space_group": "P-1", "property": "magnetic ground state among collinear orders", "method": {"name": "r²SCAN", "program": "dft", "known_error": "On metals of V to Ni other than oxides and halides in our tests, it told rightly whether a magnet has a net moment or is an antiferromagnet in 82 of 96, made strong magnets' net moments 14% too large on average, and gave moments to 13 of 22 that have no magnetic order. Its competing phases and elements may have used any of our builds. Put on one zero, their energies agreed within 0.13 meV per atom in nine of ten, but about one magnetic run in fifty ended in another state."}, "notes": ["The moments are spins alone, and a site's is that within a sphere whose radius is about 0.4 of its atom's shortest bond.", "A label such as Mn2 counts that element's sites, in the structure's order.", "The values with spin–orbit coupling rest on a further run, with no atom moved and the spins started along c. All the others leave it out.", "Plain r²SCAN's moments in the antiferromagnetic metals that we tested were about right where the measured ones are large, but 1 to 2 μB too high where those are about 2 μB or less. Plain r²SCAN also gives moments, small or large, to many metals that have no magnetic order.", "r²SCAN's large moments on Mn made several metals' volumes over 5% too large in our tests."], "caution": "Some of these results are doubtful; see the notes after them.", "values": {"magnetic_order": "antiferromagnetic", "kind_of_order_is_decided_in_this_method": true, "net_moment_μB_per_formula_unit": 0.0, "site_moments_μB": {"Mn2": [4.23, -4.23], "Mn1": [4.23, -4.23], "Mn3": [4.24, -4.24], "Au4": [0.04, -0.04]}, "with_spin_orbit": {"sizes_of_spin_moments_μB": {"Mn": 4.23}}, "without_it_on_the_same_k_points": {"sizes_of_spin_moments_μB": {"Mn": 4.23}}, "list_of_orders": [{"order": "parallel spins", "energy_meV_per_magnetic_atom": 0}, {"order": "spins opposed in none of the Mn–Mn pairs at 3.27 Å, all at 3.31 Å and none at 3.43 Å", "energy_meV_per_magnetic_atom": 8.2}, {"order": "spins opposed in none of the Mn–Mn pairs at 3.27 Å, none at 3.31 Å and 1/4 at 3.43 Å", "energy_meV_per_magnetic_atom": 18.8}, {"order": "spins opposed in none of the Mn–Mn pairs at 3.27 Å, half at 3.31 Å and 1/4 at 3.43 Å", "energy_meV_per_magnetic_atom": 27}, {"order": "the ground state's order (spins opposed in all of the Mn–Mn pairs at 3.27 Å, all at 3.31 Å and 1/4 at 3.43 Å)", "energy_meV_per_magnetic_atom": 37}]}, "structure": {"cell": {"a": 4.871, "b": 7.586, "c": 8.434, "alpha": 71.84, "beta": 83.83, "gamma": 80.12}, "sites": [["Mn", "2i", 0.0466, 0.1938, 0.4497], ["Mn", "2i", 0.2893, 0.1266, 0.8937], ["Mn", "2i", 0.3843, 0.5252, 0.7862], ["Pd", "2i", 0.1453, 0.9748, 0.2235], ["Pd", "2i", 0.2675, 0.7533, 0.003], ["Au", "2i", 0.0595, 0.5857, 0.3256], ["Au", "2i", 0.1807, 0.356, 0.1097], ["Au", "2i", 0.3984, 0.9096, 0.667], ["Au", "2i", 0.4914, 0.3037, 0.5615]], "relaxed_in": "r²SCAN", "starting_structure": "a calculated one from the Alexandria database"}, "ground_state": {"method": "r²SCAN", "program": "dft", "energy_above_hull_meV_per_atom": 45}, "notes_on_the_results": {"notes": ["By their coarse meshes of k-points, the list's energies can be several meV off.", "The crystal's relaxation began in space group C2/c with 18 atoms in the primitive cell, and didn't keep that symmetry.", "Spins are opposed in all of the Mn1–Mn1 pairs at 2.90 Å and in all of the Mn2–Mn2 pairs at 2.90 Å.", "This is the lowest state found from 13 collinear starts. The list's distances and energies, per Mn, are from rougher runs with fewer k-points, on the structure to which parallel spins first relaxed. With the two compared states relaxed and with the full k-points, this state lies 11.3 meV per Mn below parallel spins. The list leaves out further states, from +28 up.", "This order ends lower than in the list, after a relaxation that strains the crystal by up to 7.1% and shifts atoms by up to 0.29 Å.", "Parallel spins gain 18.4 meV per Mn by a distortion that changes the crystal's symmetry, to which an opposed order led, and the comparison allows for that."]}}